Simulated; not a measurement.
{"formula": "FrNaIn2Bi2", "space_group": "P-3m1", "property": "band gap", "method": {"name": "HSE06, without phonons or spin–orbit coupling, but for the values that name the coupling", "program": "dft", "known_error": "In our tests HSE06 closed several narrow gaps, of up to 0.3 eV, and an optical one of 0.75 eV. A zero can also be false where the real crystal has a lower symmetry."}, "notes": ["The remaining notes are on the crystal's structure and ground state.", "Nearly all the compounds of Fr from which the hull is built are copies of like elements' compounds, so a missing competing phase is likelier than usual."], "values": {"band_gap_eV": 0.0, "band_gap_with_spin_orbit_eV": 0.0}, "structure": {"cell": {"a": 5.35, "c": 8.788}, "sites": [["Fr", "1a", 0, 0, 0], ["Na", "1b", 0, 0, 0.5], ["In", "2d", "1/3", "2/3", 0.3622], ["Bi", "2d", "1/3", "2/3", 0.7102]], "relaxed_in": "r²SCAN+rVV10", "starting_structure": "a guess, made by putting other elements into another crystal's structure, with its cell estimated from like compounds, by learned potentials and a fit to DFT's volumes"}, "ground_state": {"method": "r²SCAN+rVV10", "program": "dft", "energy_above_hull_meV_per_atom": 21, "band_gap_eV": 0.0, "band_gap_with_spin_orbit_eV": 0.0, "magnetic_order": "none"}, "notes_on_the_results": {"notes": ["When HSE06 is made self-consistent with spin–orbit coupling, there is still no gap."]}, "run_times": {"this_property": ["HSE06 single point with band energies (6 atoms, 75 k-points, bands at 6 k-points): 12 s on 16 vCPUs (AMD EPYC).", "r²SCAN+SOC single point with band energies (6 atoms, 144 k-points, with a search for the band edges over many further k-points): 37 s on 16 vCPUs (AMD EPYC).", "HSE06+SOC single point with band energies (6 atoms, 75 k-points, bands at 3 k-points): 68 min on 32 vCPUs (Intel Xeon).", "r²SCAN single point, 2 runs (6 atoms): 16 s (75 k-points) and 28 s (450 k-points) on 4 vCPUs (Intel Xeon).", "r²SCAN single point with band energies (6 atoms, 243 k-points, bands at 141 k-points): 39 s on 4 vCPUs (Intel Xeon).", "Together these used 37 vCPU-hours."]}}